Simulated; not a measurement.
{"material": "amorphous Hf₆₃Ta₃₇ oxide", "family": "amorphous high-κ oxides", "design": {"base": "Hf", "second": "Ta", "second_percent": 37, "third": null, "third_percent": 0, "fourth": null, "fourth_percent": 0, "nitrogen": 0}, "nominal_atomic_percent": {"Hf": 19.78, "O": 68.6, "Ta": 11.62}, "method": "One cell of this glass, which learned potentials quenched from the melt and DFT then relaxed. One cell's values scatter about the glass's. Springs kept the hot anions from pairing. So fast a quench leaves more disorder than a real glass has, and the composition may really crystallise or unmix. VASP then calculated the cells in r²SCAN+rVV10 at one k-point, without spin. A cell counts as relaxed if no force is over 0.15 eV/Å. A learned potential proposes how the ions follow a strain or a field, and directions in which it slides are pinned. That can leave one cell's modulus a fifth too high. The moduli are Voigt's averages, an upper bound. Neighbours are counted within 1.32 times the cation's usual distance to its three nearest anions, and their means are over the cations. The mean bond length averages each kind of bond's median. The formation energy is from the elements' crystals and molecules, whose runs had their own cutoff and k-meshes, with no correction. The electrons' responses are plain r²SCAN's. The spectrum is of independent electrons on a finer mesh, with the empty bands raised by HSE06's shift. Tauc's line is fitted where α is 30,000 to 200,000 per cm, and no gap is given where it ends well below the cells' lowest transitions. The index is at 633 nm, from ε∞ in a finite field, with that spectrum's dispersion.", "check_against_measurements": {"summary": "Against measurements on dense films and bulk glasses of oxides and oxynitrides, this method's mean error, and its root-mean-square error in a change, were: density 1% low and 5% (45 cases); Young's modulus 18% low and 21% (29 cases); index 1% high and 3% (34 cases); dielectric constant κ 3% low and 37% (76 cases); Tauc gap 13% low and 23% (31 cases, and 1 with no value). Over amorphous materials of all sorts, they were 1% high and 2% for 50 bond lengths, and 1% high and 13% for 53 coordination numbers. No formation energy or thermal conductivity was compared.", "properties": {"density": {"bar": "met", "least_change_taken_as_resolved": "12%"}, "Young's modulus": {"bar": "missed, with an error in a change of 21% (23% among films), against a bar of 11% and 64% for predicting no change", "least_change_taken_as_resolved": "26%"}, "refractive index": {"bar": "missed, with an error in a change of 4.1% among films, against a bar of 3.5% and 19% for predicting no change", "least_change_taken_as_resolved": "7%"}, "dielectric constant κ": {"bar": "missed, with an error in a change of 37% (45% among films), against a bar of 15% and 90% for predicting no change", "least_change_taken_as_resolved": "57%"}, "Tauc gap": {"bar": "missed, with an error in a change of 23%, against a bar of 9% and 39% for predicting no change", "least_change_taken_as_resolved": "26%"}, "mean bond length": {"bar": "missed, with an error in a change of 2.7% among films, against a bar of 2% and 22% for predicting no change", "least_change_taken_as_resolved": "4%"}, "mean coordination number": {"bar": "missed, with an error in a change of 13% (15% among films), against a bar of 10% and 69% for predicting no change", "least_change_taken_as_resolved": "17%"}}}, "atoms_in_the_cell": {"Hf": 20, "O": 70, "Ta": 12}, "density_g_per_cm3": 9.134, "youngs_modulus_gpa": 138.575, "mean_coordination": 6.25, "mean_bond_length_angstrom": 2.06, "formation_energy_ev_per_atom": -3.458, "static_dielectric_constant": 20.424, "refractive_index": 2.148, "tauc_gap_ev": 4.727, "bulk_modulus_gpa": 119.772, "shear_modulus_gpa": 53.006, "electronic_dielectric_constant": 4.457, "hse06_gap_between_levels_at_gamma_ev": 4.786, "failures": [], "structure_from_the_learned_potential": {"cubic_cell_side_angstrom": 10.929, "positions_angstrom": {"Hf": [[8.269, 4.983, 2.722], [2.911, 5.957, 2.492], [5.31, 1.271, 8.301], [7.986, 0.597, 0.883], [5.136, 6.628, 0.374], [3.077, 9.582, 9.389], [5.531, 4.297, 7.952], [3.002, 1.569, 6.146], [1.102, 6.09, 10.44], [8.807, 5.544, 8.768], [5.706, 8.99, 2.696], [3.41, 3.788, 10.853], [8.295, 7.821, 0.773], [2.488, 5.883, 5.78], [6.718, 3.75, 0.427], [5.03, 7.243, 8.163], [5.104, 9.361, 6.077], [0.025, 7.307, 2.954], [5.156, 3.583, 4.339], [8.065, 9.392, 8.73]], "O": [[9.308, 6.578, 2.016], [2.985, 0.72, 8.496], [3.772, 5.14, 4.283], [1.571, 0.567, 2.476], [5.037, 5.642, 9.469], [3.888, 8.859, 4.464], [8.984, 5.285, 6.581], [7.33, 0.382, 8.365], [10.43, 8.607, 1.071], [8.649, 0.035, 5.368], [8.734, 1.837, 10.231], [9.711, 8.82, 7.783], [7.879, 8.858, 2.701], [6.146, 4.557, 5.831], [7.341, 4.366, 9.593], [9.185, 2.497, 6.263], [3.291, 9.989, 0.493], [8.611, 3.46, 1.232], [1.722, 7.884, 9.509], [3.29, 2.377, 4.241], [6.816, 2.641, 7.767], [10.121, 5.046, 10.625], [8.224, 9.813, 10.706], [1.736, 6.657, 3.974], [3.101, 6.027, 0.362], [5.573, 7.309, 5.937], [3.468, 1.922, 0.802], [4.723, 0.342, 6.568], [7.161, 5.822, 0.999], [10.112, 5.574, 4.112], [0.339, 2.919, 1.437], [1.294, 9.882, 7.935], [0.978, 4.65, 6.116], [6.291, 1.774, 0.444], [8.822, 3.471, 4.071], [8.173, 0.999, 2.882], [7.232, 6.172, 3.94], [4.951, 4.568, 0.935], [8.293, 7.385, 9.699], [9.616, 3.536, 8.677], [10.069, 0.374, 1.191], [2.184, 10.889, 5.145], [0.511, 2.949, 4.193], [6.418, 9.619, 4.534], [2.616, 3.976, 2.069], [4.437, 7.309, 2.275], [1.355, 7.428, 6.449], [10.746, 6.454, 8.703], [1.027, 6.269, 1.543], [6.324, 8.185, 0.884], [4.224, 10.678, 2.724], [10.231, 8.852, 4.069], [6.327, 1.932, 4.885], [3.77, 8.752, 7.525], [4.968, 10.88, 9.811], [1.137, 10.469, 10.297], [1.242, 1.916, 7.007], [4.754, 3.001, 9.459], [4.309, 2.888, 6.912], [1.502, 8.954, 2.567], [9.978, 0.577, 8.152], [0.542, 2.059, 9.902], [6.233, 10.572, 1.526], [6.881, 6.068, 7.793], [4.471, 8.079, 9.905], [3.916, 5.721, 7.218], [8.232, 7.927, 5.74], [6.424, 3.826, 2.86], [1.797, 4.373, 9.868], [6.391, 8.875, 7.775]], "Ta": [[7.147, 6.29, 5.792], [4.601, 0.413, 0.732], [8.478, 9.283, 4.501], [10.145, 3.156, 10.814], [1.618, 2.516, 2.816], [8.099, 1.724, 4.569], [10.207, 4.225, 5.42], [2.674, 10.035, 3.607], [0.562, 10.193, 1.113], [0.517, 8.115, 7.926], [0.96, 0.849, 8.528], [8.655, 1.955, 8.119]]}}, "structure_relaxed_by_dft": {"cubic_cell_side_angstrom": 10.764, "positions_angstrom": {"Hf": [[8.189, 4.869, 2.713], [2.858, 5.839, 2.47], [5.09, 1.257, 8.316], [8.006, 0.559, 0.966], [5.013, 6.556, 0.347], [2.987, 9.49, 9.169], [5.403, 4.288, 7.712], [2.868, 1.556, 6.086], [0.857, 6.29, 10.468], [8.699, 5.528, 8.638], [5.683, 8.812, 2.675], [3.131, 3.735, 10.723], [8.196, 7.659, 0.684], [2.558, 5.667, 5.75], [6.557, 3.703, 0.45], [5.157, 7.263, 8.071], [5.109, 9.353, 5.96], [0.012, 7.088, 3.165], [5.076, 3.469, 4.277], [8.111, 9.492, 8.558]], "O": [[9.13, 6.567, 2.124], [2.925, 0.804, 8.232], [3.765, 5.031, 4.191], [1.576, 0.419, 2.459], [5.228, 5.599, 9.348], [3.93, 8.687, 4.401], [8.903, 5.249, 6.493], [7.093, 0.566, 8.607], [10.528, 8.178, 0.565], [8.475, 0.012, 5.61], [8.768, 1.843, 10.218], [9.589, 8.672, 7.494], [7.852, 8.783, 2.535], [6.151, 4.496, 5.674], [7.293, 3.91, 9.241], [8.948, 2.504, 6.343], [3.006, 9.877, 0.506], [8.485, 3.451, 1.215], [1.713, 7.8, 9.304], [3.251, 2.237, 4.071], [6.496, 2.526, 7.428], [9.701, 5.245, 10.56], [8.168, 9.691, 10.579], [1.757, 6.464, 4.029], [2.919, 5.933, 0.267], [5.63, 7.301, 5.861], [3.388, 1.895, 0.848], [4.69, 0.483, 6.475], [7.059, 5.733, 0.839], [9.961, 5.385, 4.119], [0.26, 2.733, 1.494], [1.292, 9.763, 7.649], [1.002, 4.521, 6.159], [6.134, 1.73, 0.329], [8.683, 3.339, 4.074], [8.299, 0.65, 3.1], [6.975, 6.074, 3.757], [4.74, 4.485, 0.909], [8.147, 7.404, 9.418], [9.65, 3.575, 8.599], [10.016, 0.056, 1.236], [2.153, 10.661, 5.105], [0.502, 2.786, 4.234], [6.431, 9.539, 4.429], [2.48, 3.881, 2.048], [4.353, 7.195, 2.236], [1.46, 7.274, 6.295], [10.602, 6.353, 8.535], [0.931, 6.078, 1.715], [6.23, 8.099, 0.828], [4.159, 10.416, 2.665], [10.272, 8.944, 3.882], [6.174, 1.776, 4.708], [3.812, 8.71, 7.398], [4.782, 10.61, 9.725], [1.053, 10.293, 9.944], [1.033, 1.884, 6.816], [4.42, 3.055, 9.184], [4.032, 3.169, 6.453], [1.566, 8.585, 2.46], [9.566, 0.546, 8.152], [0.621, 1.989, 9.749], [6.198, 10.502, 1.589], [6.845, 5.977, 7.618], [4.367, 7.986, 9.766], [3.96, 5.787, 7.191], [8.314, 7.791, 5.304], [6.337, 3.695, 2.711], [1.229, 4.291, 10.197], [6.442, 8.934, 7.604]], "Ta": [[7.166, 6.251, 5.613], [4.515, 0.387, 0.794], [8.492, 9.365, 4.279], [10.168, 3.303, 10.641], [1.607, 2.353, 2.827], [7.975, 1.637, 4.686], [10.093, 4.02, 5.474], [2.597, 9.763, 3.571], [0.736, 9.819, 0.962], [0.548, 7.983, 7.706], [0.709, 0.808, 8.326], [8.258, 2.181, 8.261]]}}, "run_times": ["melt and quench on the learned potential PET-MAD-S 1.6 (with VASP's single points, to correct its pressure), 3 runs (102 atoms): 7,140 to 12,522 s each on 4 vCPUs (AMD EPYC).", "r²SCAN+rVV10 relaxation in VASP, 6 runs (102 atoms): 361 to 688 s each on 16 vCPUs (AMD EPYC, Intel Xeon).", "r²SCAN response to a field in VASP, 4 runs (102 atoms): 1,152 to 4,706 s each on 16 vCPUs (AMD EPYC, Intel Xeon).", "r²SCAN+rVV10 force constants in VASP, 4 runs (102 atoms): 491 to 785 s each on 16 vCPUs (AMD EPYC, Intel Xeon).", "r²SCAN+rVV10 elastic constants in VASP, 6 runs (102 atoms): 1,075 to 1,514 s each on 16 vCPUs (AMD EPYC, Intel Xeon).", "HSE06 levels in VASP, 4 runs (102 atoms): 180 to 518 s each on 16 vCPUs (AMD EPYC, Intel Xeon).", "r²SCAN optical spectrum in VASP, 4 runs (102 atoms): 458 to 1,130 s each on 16 vCPUs (AMD EPYC, Intel Xeon).", "melt and quench on the learned potential PET-MAD-S 1.6, 3 runs (102 atoms): 5,418 to 5,987 s each on 4 vCPUs (Intel Xeon)."]}